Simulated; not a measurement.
{"property": "capture of carriers at a defect's level", "host": "wurtzite GaN", "formula": "GaN", "space_group": "P6_3mc", "defect": "As on a site of N next to As on a site of N", "symbol": "As_N–As_N", "level": "(+2/+1)", "series": ["Capture at the levels of As_N–As_N in wurtzite GaN", "Capture at the (+2/+1) level of As_N in wurtzite GaN, alone and with a neighbouring defect"], "method": "Every value is calculated by DFT, and not measured, in our plane-wave PAW DFT code. Each is under its method's name: the screened hybrid HSE06; DD-r²SCAN, which is r²SCAN with a share of 1/ε∞ = 0.184 of unscreened exact exchange; the middle-range hybrid HISS; or plain r²SCAN, whose gap is too narrow. The cell has 156 sites, on r²SCAN's lattice, with one mean-value k-point and smooth cutoffs centred on 480 eV (HSE06 and HISS) and 510 eV (DD-r²SCAN and r²SCAN). Each charge's start came from a search of many sites, shapes and spins in r²SCAN and HSE06, on an earlier build. HSE06 relaxed those starts. To find two states that a downhill path joins, one charge's structure is then given the other charge and relaxed. Each method relaxed both states at those spins, and followed each along the line through the minima, with closed shells kept unpolarised. Lower electronic states were searched for at both minima's structures, and not at the other points. The points take a looser SCF tolerance than the default, which moved a test's energy by under 0.2 meV. Where the carrier leaves its orbital on the defect, the difference of the two curves is extended as a straight line. Levels have Kumagai and Oba's correction (Phys. Rev. B 89, 195205), and count from that method's own band edges. The ions beyond the cell are added, as a second vibration that a point charge displaces, to the relaxation energies, Huang–Rhys factors, light, barriers and cross-sections. Cross-sections follow Alkauskas, Yan and Van de Walle (Phys. Rev. B 90, 075202), on each method's anharmonic curves. All take HSE06's electron–phonon coupling with the bands within 26 meV of the edge, uncorrected for the cell's charge, and a point charge's Sommerfeld factor at HSE06's harmonic mean mass. That analysis is by our own code. There is no spin–orbit coupling, dispersion term, vibrational entropy or narrowing of the gap by vibrations.", "lab_check": {"result": "This kind missed most of the marks that were set before it was compared with measurements. Only its levels passed. The figures are HSE06's, mostly for Si, Ge and GaN, and no gate oxide or silicon nitride was checked.", "levels": "Passed in HSE06 and DD-r²SCAN, and missed in the other two. 55 of 57 were found, and missed by 0.13 eV on average (10% of the gap), and by up to 0.67. DD-r²SCAN's missed by 0.13, HISS's by 0.18 and r²SCAN's by 0.28. Differences within a host missed by 0.14 eV, which is 90% of their mean size, though those over 0.2 eV had the right sign in 93% of pairs. The only three in oxides (Ga₂O₃ and ZnO) were all about 0.4 eV too shallow (34 to 71% of their depth). HSE06's gaps of GaN and AlN are 8% too narrow, and the other hybrids' 5 to 16% too wide. Oxides' gaps may be further off.", "relaxation_energies": "Missed. 20 were too large by 0.17 eV on average (53% of the measured mean), as an offset and not a factor, and the other hybrids' were larger still. In GaN about 0.07 eV of that comes from how the measured ones are defined. Changes within a host were good to 28%, and those over 0.1 eV had the right sign in 96% of pairs. Ten phonon energies were 37% too low, largely as they leave out the ions beyond the cell.", "light": "Missed. All 16 energies were too low, by 0.45 eV on average (17%; DD-r²SCAN's missed by 12% and HISS's by 11%) and by up to 1.3 in ZnO, though changes over 0.2 eV within a host all had the right sign. Ten widths in GaN were within 11% on average, but their order was unreliable.", "cross_sections": "Missed badly. 30 of 44 got a value. The 16 that release under three times their relaxation energy were off by a median factor of 10, and by up to 10⁵. The other 14 were off by a median factor of about 6,000, and by up to 10¹⁰ or more, nearly all too low, as were all 7 at attractive centres.", "barriers": "Missed. The cross-sections' own had a value for only 11, which missed by 0.02 eV on average, or as much as their size. Of the 16 classical barriers on the curves, 8 were under 0.1 eV, and the rest were 0.12 to 2.3 eV. So a high barrier or a small cross-section here doesn't show that the real capture is slow."}, "known_error": "A random sample, of 69 levels of 25 defects, was repeated in HSE06 in a cell about twice as large, at one k-point. In gaps over 2 eV the levels moved by 0.3% of the gap on average, the relaxation energies by 1.5% of their mean and the barriers by 5% of theirs. In narrower gaps those were 1.3%, 7% and 27%, the last mostly in a few cases. Cross-sections typically moved under twofold, but at worst by over 10⁵ (in Ge). By the later, fuller set of those repeats, about one in nine distances between the minima, and one in seven Huang–Rhys factors, moved by 10% or more. Searching 26 crossings in all coordinates changed their barriers by about 20% of their mean, and lowered 5 by over 0.1 eV. In a small cell, VASP's HSE06 repeated 172 sums of the two relaxation energies to 0.3% of their mean in the wider gaps, and to 0.5% in the narrower. In one more it ended in another electronic state, and was 55% higher. A barrier that rests on an extended curve is rough. Searching 61 defects again, with three times the random moves, found a lower state at 7 of their 183 stable charges (4%).", "definitions": "Q is the mass-weighted distance along the straight line from the higher charge's minimum (x = 0) to the lower's (x = 1). A charge's relaxation energy is its energy at the other's structure above its own minimum. Its phonon energy is from the cell's curvature along Q about that minimum, and its Huang–Rhys factor counts the phonons in its relaxation. A barrier on the curves is the least classical energy at which the two states meet, with the carrier at its band's edge. Tunnelling or a crossing off the line can make a real activation energy far lower, and a repulsive centre's field adds to it. Marcus's is (released − λ)²/4λ, for the mean relaxation energy λ, where the two are within twofold. A capture is inverted if it releases more than the final charge's relaxation energy. Light's energies are vertical ones, between the level and that band's edge. They're given where they lie in the gap and both charges keep the carrier on the defect, and don't show that it glows. A width is at half height, for a Gaussian. It takes one vibration along the line for all those in the cell, and so is narrower than they would give wherever soft and stiff ones both take part. A cross-section is for direct capture by many phonons alone, into one final structure, and is the coefficient over √(3kT/m), with the density-of-states mass. It leaves out capture through excited or hydrogen-like states, other vibrations, Auger capture and light, so a real one can be far larger. The carrier is taken to be in its band, though many oxides trap holes by themselves. A host's atom between the sites, with an empty site beside it, has sometimes just swung aside by about 1 Å, with its bonds whole. A small v is a vacancy.", "band_gap_eV": {"HSE06": 3.21, "DD-r²SCAN": 3.69, "HISS": 4.06, "r²SCAN": 2.36}, "level_above_valence_band_eV": {"HSE06": 1.15, "DD-r²SCAN": 1.24, "HISS": 1.41, "r²SCAN": 0.53}, "distance_between_the_minima_u½Å": {"HSE06": 3.85, "DD-r²SCAN": 3.91, "HISS": 3.91, "r²SCAN": 3.9}, "longest_move_of_an_atom_Å": {"HSE06": 0.25, "DD-r²SCAN": 0.26, "HISS": 0.26, "r²SCAN": 0.25}, "part_of_each_relaxation_energy_from_ions_beyond_the_cell_eV": 0.14, "states": [{"charge": 2, "net_spin_μB": 0, "structure_in_HSE06": "One As lies 0.36 Å from a 4-fold site of N, with 4 Ga at 2.32 to 2.52 Å and 1 As at 2.51 Å. One As lies 0.35 Å from a 4-fold site of N, with 4 Ga at 2.31 to 2.53 Å and 1 As at 2.51 Å. Those two atoms are 2.51 Å apart.", "relaxation_energy_eV": {"HSE06": 0.83, "DD-r²SCAN": 0.83, "HISS": 0.94, "r²SCAN": 0.65}, "phonon_energy_meV": {"HSE06": 24, "DD-r²SCAN": 24, "HISS": 26, "r²SCAN": 21}, "Huang_Rhys_factor": {"HSE06": 30.0, "DD-r²SCAN": 30.0, "HISS": 33.0, "r²SCAN": 25.0}}, {"charge": 1, "net_spin_μB": 1, "structure_in_HSE06": "One As lies on a 4-fold site of N, with 4 Ga at 2.28 to 2.34 Å. One As lies on a 4-fold site of N, with 4 Ga at 2.28 to 2.34 Å. Those two atoms are 3.00 Å apart.", "relaxation_energy_eV": {"HSE06": 0.98, "DD-r²SCAN": 1.03, "HISS": 1.12, "r²SCAN": 0.89}, "phonon_energy_meV": {"HSE06": 21, "DD-r²SCAN": 21, "HISS": 23, "r²SCAN": 20}, "Huang_Rhys_factor": {"HSE06": 42.0, "DD-r²SCAN": 43.0, "HISS": 45.0, "r²SCAN": 40.0}}], "electron_capture": {"reaction": "As_N–As_N(+2) + e⁻ → As_N–As_N(+1)", "centre": "attractive", "energy_released_eV": {"HSE06": 2.07, "DD-r²SCAN": 2.45, "HISS": 2.65, "r²SCAN": 1.83}, "Marcus's_barrier_eV": {"HSE06": 0.37, "DD-r²SCAN": 0.62, "HISS": 0.63, "r²SCAN": 0.37}, "emitted_light_eV": {"HSE06": 1.08, "DD-r²SCAN": 1.42, "HISS": 1.52, "r²SCAN": 0.94}, "its_width_at_0_K_eV": {"HSE06": 0.42, "DD-r²SCAN": 0.43, "HISS": 0.45, "r²SCAN": 0.41}, "absorbed_light_that_frees_the_carrier_eV": {"HSE06": 2.9, "DD-r²SCAN": 3.28, "HISS": 3.59}, "doubts_on_the_cross_section": "The coupling along the line is very weak, as it is where symmetry forbids it, so other vibrations, or a band just past the edge, may carry the capture. An attractive centre often captures much faster through its hydrogen-like states.", "direct_multiphonon_cross_section_at_300_K_cm²": {"HSE06": 9.5e-21, "DD-r²SCAN": 5.7e-23, "HISS": 1.4e-23, "r²SCAN": 8e-20}, "its_range_among_the_hybrids_in_decades": 2.8, "in_HSE06": {"coupling_eV_per_u½Å": 0.0005, "coupling_taken_at": "As_N–As_N(+1)", "Sommerfeld_factor_at_300_K": 15.0, "coefficient_at_300_K_cm³_per_s": 2.5e-13, "cross_section_cm²": {"150 K": 2.5e-21, "450 K": 3.3e-20}, "its_activation_energy_near_300_K_eV": 0.07}}, "hole_capture": {"reaction": "As_N–As_N(+1) + h⁺ → As_N–As_N(+2)", "centre": "repulsive", "energy_released_eV": {"HSE06": 1.15, "DD-r²SCAN": 1.24, "HISS": 1.41, "r²SCAN": 0.53}, "barrier_on_the_curves_eV": {"HSE06": 0.05, "DD-r²SCAN": 0.09, "r²SCAN": 0.01}, "Marcus's_barrier_eV": {"HSE06": 0.02, "DD-r²SCAN": 0.03, "HISS": 0.03, "r²SCAN": 0.02}, "emitted_light_eV": {"HSE06": 0.31, "DD-r²SCAN": 0.41, "HISS": 0.47}, "its_width_at_0_K_eV": {"HISS": 0.37}, "absorbed_light_that_frees_the_carrier_eV": {"HSE06": 2.13, "DD-r²SCAN": 2.27, "HISS": 2.53, "r²SCAN": 1.43}, "doubts_on_the_cross_section": "With the coupling at As_N–As_N(+1) instead, HSE06 gives 6.2e-18 cm².", "direct_multiphonon_cross_section_at_300_K_cm²": {"HSE06": 8.5e-17, "DD-r²SCAN": 3.4e-17, "HISS": 2.5e-17, "r²SCAN": 2.4e-16}, "its_range_among_the_hybrids_in_decades": 0.5, "in_HSE06": {"coupling_eV_per_u½Å": 0.03, "coupling_taken_at": "As_N–As_N(+2)", "Sommerfeld_factor_at_300_K": 0.0056, "coefficient_at_300_K_cm³_per_s": 8.6e-10, "cross_section_cm²": {"150 K": 1.3e-17, "450 K": 2.1e-16}, "its_activation_energy_near_300_K_eV": 0.06}}, "agreement_between_methods": {"the_level_lies": {"in the gap's lower half": "HSE06, DD-r²SCAN, HISS and r²SCAN"}, "the_lower_barrier_on_the_curves_is": {"the hole's": "HSE06, DD-r²SCAN, HISS and r²SCAN"}, "the_electron's_capture_is": {"inverted": "HSE06, DD-r²SCAN, HISS and r²SCAN"}, "the_hole's_capture_is": {"inverted": "HSE06, DD-r²SCAN and HISS", "not inverted": "r²SCAN"}, "range_of_λ_among_the_hybrids_as_percent_of_its_mean": 13}, "atoms_in_HSE06": {"orbital_that_takes_the_carrier": "By Löwdin's projections at x = 0.5 and one k-point, which can make like atoms differ, it has 27% on As2 (mostly p), 26% on As1 (mostly p), 7% on Ga7 (mostly p), 6% on Ga6 (mostly p) and 5% on Ga5 (mostly p), and 4% on the half of the atoms that is furthest from the defect.", "bonds_and_near_distances_that_change_most_Å_from_+2_to_+1": ["As1–As2 2.507 → 3.000", "Ga7–As2 2.528 → 2.340", "Ga6–As1 2.521 → 2.338", "Ga5–Ga8 2.687 → 2.805", "Ga5–As1 2.338 → 2.294", "Ga5–As2 2.336 → 2.293"], "columns": "atom | place at x = 0, in Å from the defect's middle | move to x = 1, in Å | moments at x = 0 and 1, in μB | Bader charges likewise", "nearest_atoms": ["As1 | -1.25 0.00 0.00 | -0.24 0.03 0.03 | 0.00 0.25 | -0.74 -0.87", "As2 | 1.25 0.00 0.00 | 0.25 0.04 0.03 | 0.00 0.25 | -0.74 -0.87", "Ga1 | 1.56 -2.13 0.87 | 0.01 0.03 -0.01 | 0.00 0.01 | 1.53 1.52", "Ga2 | -1.58 -2.12 0.86 | -0.01 0.03 -0.01 | 0.00 0.01 | 1.53 1.52", "Ga3 | 1.57 0.08 -2.30 | 0.01 0.00 0.04 | 0.00 0.01 | 1.56 1.54", "Ga4 | -1.58 0.08 -2.31 | -0.01 0.00 0.04 | 0.00 0.01 | 1.56 1.54", "Ga5 | 0.00 1.59 1.17 | 0.00 -0.16 -0.11 | 0.00 0.07 | 1.35 1.30", "Ga6 | -3.34 1.14 0.83 | -0.06 -0.02 0.00 | 0.00 0.07 | 1.56 1.51", "Ga7 | 3.34 1.15 0.84 | 0.06 -0.02 -0.01 | 0.00 0.07 | 1.56 1.51", "Ga8 | 0.00 2.94 3.49 | 0.00 -0.03 -0.05 | 0.00 0.00 | 1.68 1.68"]}, "curves_in_HSE06": {"columns": "x | Q in u½Å | the cell's energy in eV above its own minimum, of As_N–As_N(+2) | of As_N–As_N(+1). Brackets mark a point that the curve leaves out, as one charge's electrons are changing their state there or before it, and a dash one that wasn't obtained.", "points": ["-1.12 | -4.32 | 2.672 | –", "-0.90 | -3.46 | 1.461 | (3.683)", "-0.65 | -2.51 | 0.653 | 2.659", "-0.40 | -1.54 | 0.211 | 1.786", "0.00 | 0.00 | 0.000 | 0.840", "0.25 | 0.96 | 0.058 | 0.457", "0.50 | 1.92 | 0.207 | 0.198", "0.75 | 2.89 | 0.422 | 0.049", "1.00 | 3.85 | 0.689 | 0.000", "1.42 | 5.47 | 1.243 | 0.139", "1.87 | 7.20 | (2.001) | 0.613", "2.30 | 8.86 | (2.951) | 1.425", "2.72 | 10.48 | (4.200) | 2.635"]}, "host_crystal": {"primitive_cell_Å": ["3.1839 0.0000 0.0000", "-1.5920 2.7574 0.0000", "0.0000 0.0000 5.1846"], "supercell_matrix": [[3, -1, 1], [-2, -3, 2], [1, -2, -2]], "nearest_image_Å": 12.6, "means_over_directions_in_r²SCAN": {"optical_permittivity": 5.43, "static_permittivity": 9.95, "mean_longitudinal_optical_phonon_meV": 91}, "masses_of_one_band_and_valley_in_HSE06": {"electron": {"density_of_states": 0.2, "harmonic_mean": 0.2}, "hole": {"density_of_states": 1.4, "harmonic_mean": 0.51}}}, "run_times": ["HSE06 relaxation and search for lower electronic states in our DFT code, 3 runs (156 atoms): 25 to 30 s each on one H100.", "HSE06 in our DFT code: both charges' relaxations, the points of both curves, and the searches for lower electronic states (156 atoms): 195 s on one H100.", "HSE06 relaxation of the perfect supercell, and band edges in the primitive cell, in our DFT code (156 atoms): 19 s on one H200.", "HSE06 electron–phonon couplings with the band edges in our DFT code (156 atoms): 136 s on one H100.", "DD-r²SCAN in our DFT code: both charges' relaxations, the points of both curves, and the searches for lower electronic states (156 atoms): 278 s on one H100.", "DD-r²SCAN relaxation of the perfect supercell, and band edges in the primitive cell, in our DFT code (156 atoms): 17 s on one H200.", "HISS in our DFT code: both charges' relaxations, the points of both curves, and the searches for lower electronic states (156 atoms): 283 s on one H100.", "HISS relaxation of the perfect supercell, and band edges in the primitive cell, in our DFT code (156 atoms): 28 s on one H200.", "r²SCAN in our DFT code: both charges' relaxations, the points of both curves, and the searches for lower electronic states (156 atoms): 860 s on 32 vCPUs (AMD EPYC 9755).", "r²SCAN relaxation of the perfect supercell, and band edges in the primitive cell, in our DFT code (156 atoms): 12 s on one H200."]}